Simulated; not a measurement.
{"formula": "Ni2B", "space_group": "I4/mcm", "property": "relaxed structure and ground state", "method": {"name": "r²SCAN-L", "program": "VASP 6.6.1", "in_general": "The crystal is relaxed with density functional theory in VASP, a plane-wave PAW code, using r²SCAN-L, a meta-GGA functional that takes the density's Laplacian in place of the orbitals' kinetic energy, with spin. DFT starts from a learned potential's guess (PET-MAD or PET-OMat) where that lies near the starting structure, and from the starting structure too where the guess goes far. A few collinear magnetic orders are tried wherever a moment survives, and the relaxation keeps the starting symmetry unless such an order lowers it. All this is at 0 K, for perfectly ordered crystals, without zero-point energy, spin–orbit coupling, a Hubbard U or long-range dispersion forces. VASP gives the energies, forces and stresses, and our own optimiser moves the atoms and the cell, with the stress corrected for the finite cutoff. With moments it converges badly in VASP at these settings. In our tests on 16 small magnets a tenth of its runs failed, and only four crystals had a result after four or more hours on 16 CPUs. Four elements that it doesn't take here converged in it to energies that seem too low by over 0.1 eV per atom, and a compound could do the same.", "caveats": ["In our tests this functional took one or more elements, which it isn't run on, to energies that seem too low by over 0.1 eV per atom. A compound could do the same."]}, "values": {"volume_Å3_per_atom": 8.71, "density_g_per_cm3": 8.15, "formation_energy_eV_per_atom": -0.248, "band_gap_eV": 0.0, "magnetic_order": "none"}, "structure": {"cell": {"a": 4.959, "c": 4.25}, "sites": [["Ni", "8h", 0.1693, 0.6693, 0], ["B", "4a", 0, 0, 0.25]], "relaxed_in": "r²SCAN-L", "starting_structure": "a measured one from the Crystallography Open Database", "before_relaxation": {"space_group": "I4/mcm", "cell": {"a": 4.991, "c": 4.247}, "sites": [["Ni", "8h", 0.1677, 0.6677, 0], ["B", "4a", 0, 0, 0.25]]}}, "measured": ["Measured at an unlisted temperature: a = 4.991 Å and c = 4.247 Å (Havinga et al., Journal of the Less Common Metals, 1972; COD 1511265). The relaxed volume is 1.2% smaller. In the measured cell, the relaxed fractional coordinates put every atom within 0.02 Å of its measured place."], "notes_on_the_results": {"notes": ["Relaxed Ni₂B: space group I4/mcm, 6 atoms in the primitive cell, 8.71 Å³ per atom, 8.15 g/cm³", "Neighbours: Ni has 4 B at 2.13 Å and 11 Ni at 2.37 to 2.71 Å. B has 2 B at 2.12 Å and 8 Ni at 2.13 Å.", "Formation energy: −0.248 eV per atom, from ferromagnetic fcc Ni (space group Fm-3m) and α-rhombohedral B (space group R-3m).", "Magnetism: no moments. No lower state came from starting with parallel or opposed spins.", "Band gap (r²SCAN-L): none, so it is a metal. The density of states at the Fermi level, averaged over about 0.1 eV, is 0.62 per eV per atom."]}, "run_times": {"this_calculation": ["VASP, r²SCAN-L single point, 10 runs: from 73 s (6 atoms, 5×5×5 k-mesh, spin-polarised, light settings) to 7.6 min (12 atoms, 256 k-points, spin-polarised, light settings) on 4 vCPUs, summing to 31 min.", "VASP, r²SCAN-L single point (12 atoms, 256 k-points, spin-polarised, light settings): 4.9 min on 16 vCPUs (AMD EPYC).", "The learned potential PET-OMat, finite-difference Hessian to precondition DFT's relaxation, 2 runs (6 atoms): 12 to 13 s each on 4 vCPUs.", "VASP, r²SCAN-L relaxation, 2 runs (6 atoms, 3 steps): 3.4 min (864 k-points) and 4.4 min (360 k-points) on 16 vCPUs (AMD EPYC).", "VASP, r²SCAN-L single point with band energies (6 atoms, 864 k-points, bands at 216 k-points): 3.7 min on 16 vCPUs (AMD EPYC).", "Together these used 6.5 vCPU-hours."]}}